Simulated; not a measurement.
{"formula": "Zr2AuAl2", "space_group": "C2/m", "property": "Bader charges", "method": {"name": "r²SCAN, with Bader's analysis of the density", "program": "our DFT code", "known_error": "In our tests on over 100 crystals, our DFT code's and VASP's mean charges of an element differed by 0.01 e in the median, and by about 0.3 e at most, in perchlorates, where our DFT code's match a calculation with all the electrons."}, "notes": ["Sites are numbered by element in the order of the structure's list, and are given only where an element's atoms differ by 0.05 e or more.", "A Bader charge is not an oxidation state: in a salt it's usually smaller, and in an alloy it also counts how the atoms share the space.", "Our own script averages the atoms' charges, and gives any maximum of the density on a bond between two like atoms of a non-metal or metalloid to those atoms.", "Electrons between the atoms, as in an electride, count as an atom's unless the density has a maximum there.", "The values leave out spin–orbit coupling."], "caution": "The crystal's structure or ground state is in some doubt; see the notes after the results.", "structure": {"cell": {"a": 10.306, "b": 4.2, "c": 9.914, "beta": 116.74}, "sites": [["Zr", "4i", 0.0067, 0, 0.1823], ["Zr", "4i", 0.1796, 0, 0.5973], ["Au", "4i", 0.2832, 0, 0.1613], ["Al", "4i", 0.359, 0, 0.9401], ["Al", "4i", 0.4676, 0, 0.6133]], "relaxed_in": "r²SCAN", "starting_structure": "a calculated one from the Alexandria database"}, "values": {"mean_charges_e": {"Zr": 1.33, "Au": -2.85, "Al": 0.1}, "charges_of_unlike_sites_e": {"Zr1": 1.4, "Zr2": 1.25, "Al1": 0.88, "Al2": -0.68}, "mean_basin_volumes_Å3": {"Zr": 16.8, "Au": 30.2, "Al": 16.0}}, "ground_state": {"method": "r²SCAN", "program": "our DFT code", "energy_above_hull_meV_per_atom": 33, "magnetic_order": "none"}, "notes_on_the_results": {"notes": ["The remaining notes are on the crystal's structure and ground state.", "Another structure of this formula, one from OQMD in space group P4/mbm, lies 26 meV per atom below the crystal."]}, "run_times": {"this_property": ["Our DFT code, r²SCAN single point with Bader charges (10 atoms, 480 k-points): 14 s on 16 vCPUs (AMD EPYC)."]}}